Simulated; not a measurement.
{"formula": "Mn3PSe8", "space_group": "R-3m", "property": "lattice thermal conductivity", "of": {"temperature_K": 300}, "method": {"name": "the phonons' Boltzmann equation with three-phonon, four-phonon and isotope scattering but none by electrons or spins, and wave-like tunnelling between branches, on forces from r²SCAN+rVV10", "program": "The DFT code, phono3py 4.13 and FourPhonon 1.3, with our own scripts for the force constants", "known_error": "In our test of r²SCAN+rVV10 near 300 K on 14 crystals of layers or chains, and none of molecules, it was typically a factor of 1.4 from the measured value, and mostly too high. None of those was a metal or a magnet, or held hydrogen."}, "notes": ["The conductivity is a mean over directions, for the perfect lattice as it is at 0 K, whether or not that survives to this temperature.", "The force constants were fitted to the forces in 46 randomly displaced supercells, without the long-range forces of Born charges, which need a gap.", "Across weak bonds the value is the least sure: in three layered crystals, other random supercells moved it by 11 to 24%, and the ratio of the best direction to the worst by up to 37%.", "The forces are those of the antiferromagnetic state that was calculated, at 0 K. Heat that the spins carry is left out, and so is their scattering of phonons. That scattering would lower the lattice's part, above all where the spins are disordered.", "The strongest bonds set the cubic forces' share, which says little of a loosely held atom.", "The carriers' medians are weighted by the heat that each mode carries, and that of the free path needn't be the product of the other two. These medians follow whichever modes still carry the heat, so more scattering can raise them.", "The carriers' speed along a direction is only its part that way, and the figures that name no direction are of the mean.", "Branches are counted from the lowest at each wavevector.", "The phonons' mesh has 729 wavevectors, and a listed mode's share of the heat is that of all its equivalent wavevectors together. The modes nearest Γ also stand for the longer waves that the mesh misses, so their shares, and those of the lowest frequencies, depend on the mesh.", "Tunnelling between branches is in the conductivity, and is left out of the shares of the heat and of the medians.", "The grains' walls are taken to scatter every phonon. The values by axis within one grain include tunnelling.", "The crystal is taken as perfectly ordered, and any mixing of its elements on one kind of site, as in a solid solution, would usually lower the conductivity, and greatly if their masses differ widely.", "An element's sites are numbered in the order in which the structure lists them.", "The heat capacity and the diffusivity too are the vibrations' alone.", "The supercells' electrons are smeared by 0.2 eV, which weakens any anomaly that comes from the Fermi surface.", "Wavevectors q are in the reciprocal axes of the conventional cell.", "The remaining notes are on the crystal's structure and ground state.", "r²SCAN+rVV10 can choose the wrong magnetic order, or give one to a crystal that really has none."], "caution": "The crystal's structure or ground state is in some doubt; see the notes after the results.", "values": {"conductivity_W_per_m_K": 15, "conductivity_by_axis_W_per_m_K": {"a": 21, "b": 21, "c": 2.1}, "isotopically_pure_conductivity_W_per_m_K": 15, "conductivity_in_100_nm_grains_W_per_m_K": 8.0, "conductivity_by_axis_within_one_100_nm_grain_W_per_m_K": {"a": 12, "b": 12, "c": 0.91}, "frequency_below_which_heat_is_carried_in_100_nm_grains_cm-1": {"50%": 70, "90%": 125}, "percent_of_heat_by_the_lowest_three_branches_in_100_nm_grains": 58, "lattice_thermal_diffusivity_mm2_per_s": 8.1, "isochoric_heat_capacity_MJ_per_m3_K": 1.81, "heat_carriers": {"median_free_path_nm": 79, "median_speed_km_per_s": 2.4, "median_lifetime_ps": 25, "percent_of_heat_capacity_that_carries_half_the_heat": 2.7}, "heat_carriers_along_the_best_direction": {"median_speed_km_per_s": 2.1, "median_lifetime_ps": 25, "percent_of_heat_capacity_that_carries_half_the_heat": 1.7}, "heat_carriers_along_the_worst_direction": {"median_speed_km_per_s": 1.3, "median_lifetime_ps": 66, "percent_of_heat_capacity_that_carries_half_the_heat": 0.18}, "frequency_below_which_heat_is_carried_cm-1": {"50%": 51, "90%": 111}, "percent_of_heat_by_frequency_cm-1": {"0 to 20": 6, "20 to 40": 30, "40 to 60": 22, "60 to 80": 15, "80 to 100": 12, "100 to 120": 7, "120 to 140": 3, "over 140": 4}, "percent_of_heat_by_branch": {"1": 19, "2": 23, "3": 30, "4": 6, "5": 5, "6": 2, "7 to 36": 15}, "modes_that_carry_the_most_heat": [{"branch": 3, "at": "q = (1/9, 0, 0)", "equivalent_wavevectors": 6, "frequency_cm-1": 29, "speed_km_per_s": 4.7, "lifetime_ps": 100, "percent_of_heat": 3.6}, {"branch": 3, "at": "q = (0, 1/9, 1/3)", "equivalent_wavevectors": 6, "frequency_cm-1": 30, "speed_km_per_s": 4.5, "lifetime_ps": 99, "percent_of_heat": 2.9}, {"branch": 3, "at": "q = (1/9, 0, 1/3)", "equivalent_wavevectors": 6, "frequency_cm-1": 31, "speed_km_per_s": 4.5, "lifetime_ps": 86, "percent_of_heat": 2.6}, {"branch": 3, "at": "q = (1/9, 1/9, 1/3)", "equivalent_wavevectors": 12, "frequency_cm-1": 50, "speed_km_per_s": 4.3, "lifetime_ps": 38, "percent_of_heat": 1.7}, {"branch": 2, "at": "q = (1/9, 0, 0)", "equivalent_wavevectors": 6, "frequency_cm-1": 19, "speed_km_per_s": 3.0, "lifetime_ps": 98, "percent_of_heat": 1.4}, {"branch": 3, "at": "q = (1/9, 1/9, 2/3)", "equivalent_wavevectors": 12, "frequency_cm-1": 51, "speed_km_per_s": 4.1, "lifetime_ps": 32, "percent_of_heat": 1.2}, {"branch": 2, "at": "q = (1/9, 1/9, 1/3)", "equivalent_wavevectors": 12, "frequency_cm-1": 33, "speed_km_per_s": 2.9, "lifetime_ps": 53, "percent_of_heat": 1.1}, {"branch": 2, "at": "q = (0, 1/9, 1/3)", "equivalent_wavevectors": 6, "frequency_cm-1": 20, "speed_km_per_s": 2.8, "lifetime_ps": 90, "percent_of_heat": 1.1}], "heat_capacity_weighted_anharmonic_linewidth_percent_of_frequency": 0.81, "cubic_forces_at_classical_thermal_displacements_percent_of_harmonic": 18, "four_phonon_percent_of_heat_carrying_phonons_scattering": 4, "tunnelling_percent_of_conductivity": 1}, "structure": {"cell": {"a": 7.059, "c": 17.889}, "sites": [["Mn", "9d", 0.5, 0, 0.5], ["P", "3b", 0, 0, 0.5], ["Se", "6c", 0, 0, 0.2451], ["Se", "18h", 0.1665, 0.8335, 0.0894]], "relaxed_in": "r²SCAN+rVV10", "starting_structure": "a guess, made by putting other elements into another crystal's structure, and relaxing or resizing it with learned potentials"}, "ground_state": {"method": "r²SCAN+rVV10", "program": "dft", "energy_above_hull_meV_per_atom": 34, "magnetic_order": "antiferromagnetic"}, "notes_on_the_results": {"notes": ["In r²SCAN+rVV10 the crystal has no gap, or one of under 0.1 eV. Heat that electrons carry, which is most of a good metal's, is left out, and so is their scattering of phonons. In our test, InAs, InSb and black phosphorus, whose calculated gaps are under 0.1 eV, came within 13% of their measured conductivities. Cu, TiC and θ-TaN came within 15% of the lattice's part in published calculations that have that scattering, but W was 4 times as high. Al was about 2 to 3.5 times as high as published even without it. TiN, HfN, TaC and NbC, which were checked for their high values, were 4 to 9 times as high as published lattice parts.", "The conductivity would be 5% higher without four-phonon scattering, and 11% lower in the relaxation-time approximation.", "Our own correction for the longest sound waves, which phono3py's mesh samples poorly, gives 7% of the conductivity.", "By the fitted force constants, the lowest optical mode at Γ is 89 cm⁻¹, with 83% of its kinetic energy on Se (57% on Se2 and 26% on Se1); and the lowest mode of the waves that double the cell, at q = (0, 0, 3/2), is 21 cm⁻¹, moving the atoms mostly perpendicular to c, with 76% of its kinetic energy on Se (57% on Se2 and 19% on Se1) and 20% on Mn. Under 40 cm⁻¹ the fit can be off by tens of cm⁻¹, and can hide a weak instability. A mode can be low because its atoms are heavy, so these shares needn't show which atom is held most loosely.", "A separate calculation of its harmonic spectrum, by frozen waves, found no imaginary mode at its own wavevectors.", "The remaining notes are on the crystal's structure and ground state.", "Calculated moments can open a gap as narrow as this crystal's in one that is really a metal, as r²SCAN's do in TaSe₂, though a real gap may also be wider."]}, "run_times": {"this_property": ["Drawing of randomly displaced supercells: 2 s on 4 vCPUs (AMD EPYC).", "r²SCAN+rVV10 single point, 50 runs (spin-polarised): from 64 s (96 atoms, 2×2×2 k-mesh) to 4.4 min (120 atoms, 16 k-points) on 16 vCPUs (AMD EPYC), summing to 1.8 h.", "phono3py and FourPhonon, phonon Boltzmann transport with three-phonon scattering and randomly sampled four-phonon processes, after a fit of force constants to given forces (12 atoms, 729 three-phonon q-points): 9.4 min on 16 vCPUs (AMD EPYC).", "Together these used 31 vCPU-hours."]}}